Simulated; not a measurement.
{"formula": "LaC", "space_group": "C2/m", "property": "relaxed structure and formation energy", "method": {"name": "r²SCAN", "program": "dft", "known_error": "On alloys and other crystals with few anions or none in our tests, it missed measured formation enthalpies by 0.05 eV per atom and volumes by 1.5% on average. Its competing phases and elements may have used any of our builds. Put on one zero, their energies agreed within 0.13 meV per atom in nine of ten, but about one magnetic run in fifty ended in another state."}, "notes": ["A learned potential took the relaxation's first steps, and DFT finished it. No distortion of lower symmetry was looked for, except any that an order of spins or orbitals brings, so the crystal may be unstable against one.", "The hull is built from a list of measured and predicted phases of these elements, in the same method. Most of those were relaxed by a learned potential and then loosely by DFT, which in a few left the potential's cell as it was.", "The states at the Fermi level are averaged over about 0.1 eV."], "structure": {"cell": {"a": 8.59, "b": 4.077, "c": 5.817, "beta": 127.37}, "sites": [["La", "4i", 0.2486, 0, 0.2485], ["C", "4i", 0.026, 0, 0.4078]], "relaxed_in": "r²SCAN", "before_relaxation": {"source": "a calculated one from the Alexandria database", "space_group": "C2/m", "cell": {"a": 8.599, "b": 4.036, "c": 5.83, "beta": 127.29}, "sites": [["La", "4i", 0.2471, 0, 0.2459], ["C", "4i", 0.0232, 0, 0.4043]]}}, "values": {"formation_energy_eV_per_atom": -0.247, "energy_above_hull_meV_per_atom": 41, "cohesive_energy_eV_per_atom": 6.02, "band_gap_eV": 0.0, "states_at_fermi_level_per_eV_per_atom": 0.43, "unenhanced_sommerfeld_coefficient_mJ_per_K2_per_mol_of_atoms": 1.0, "density_g_per_cm3": 6.19, "volume_Å3_per_atom": 20.24, "magnetic_order": "none", "dimensions_of_bonding": 3, "is_polar": false, "nearest_neighbours_Å": {"C–C": 1.39, "La–C": 2.58}, "neighbours": {"La": "6 C at 2.58 to 3.03 Å and 6 La (1 at 3.41, 1 at 3.45 and 4 at 3.55 Å)", "C": "1 C at 1.39 Å and 6 La at 2.58 to 3.03 Å"}, "lowest_mixture_of_other_formulas": [{"formula": "La4C5", "space_group": "Pbam", "share_of_atoms": 0.75, "formation_energy_eV_per_atom": -0.298, "structure_is_by_analogy": true}, {"formula": "La2C", "space_group": "R-3m", "share_of_atoms": 0.25, "formation_energy_eV_per_atom": -0.223, "structure_is_by_analogy": true}], "energy_above_that_mixture_meV_per_atom": 33}, "notes_on_the_results": {"notes": ["Through its 6 C, La shares a face with 1 La, edges with 9 La, and corners with 8 La (La–C–La 123 to 127°).", "The formation energy is relative to double hcp La and graphite.", "The crystal lies 41 meV per atom above another structure of this formula, one from Alexandria in space group P-1. That structure has a formation energy of −0.287 eV per atom and 25.5 Å³ per atom, and is listed with 4 atoms in its primitive cell. On its own mesh of k-points, that structure's gap is zero in r²SCAN.", "No lower state came from starting with parallel or opposed spins."]}, "run_times": {"relaxation_and_ground_state": ["The learned potential PET-MAD, first guess at the structure, which DFT may not use (4 atoms): 11 s on 4 vCPUs (AMD EPYC).", "r²SCAN single point, 10 runs: from 10 s (4 atoms, 120 k-points, spin-polarised) to 32 s (4 atoms, 400 k-points, spin-polarised, light settings) on 4 vCPUs, summing to 2.7 min.", "r²SCAN relaxation (4 atoms, 480 k-points, 7 steps): 28 s on 4 vCPUs (Intel Xeon).", "r²SCAN relaxation (4 atoms, 2,560 k-points, 6 steps): 31 s on 16 vCPUs (Intel Xeon).", "r²SCAN single point with band energies (4 atoms, 560 k-points, bands at 690 k-points): 12 s on 16 vCPUs (Intel Xeon).", "Together these used 25 vCPU-minutes."]}}